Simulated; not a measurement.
{"formula": "Sr2Rh3Pt", "space_group": "R-3m", "property": "electric field gradients and quadrupole couplings", "method": {"name": "r²SCAN", "program": "dft", "known_error": "These runs use the DFT code's usual PAW data, as the ground state did."}, "notes": ["The gradients are for atoms at rest. Vzz is the tensor's principal value of largest size. A coupling is the size of eQVzz/h, for the isotope's tabulated quadrupole moment Q (Stone, IAEA, INDC(NDS)-0833, 2021).", "Spin–orbit coupling is left out, which can move the gradients at and beside Pt. In our tests it moved some heavy elements' by next to nothing, and Bi's in Bi₂Se₃ by over half.", "We haven't compared a gradient at Pt with measurement, so the known error doesn't cover it.", "The gradients are those of the magnetic state, whose order, uneven filling of the orbitals or slight distortion can give a site a gradient or an asymmetry that the structure's symmetry forbids. Where it makes a site's atoms differ, the largest is given. An NQR line leaves out the hyperfine field of that order, which would split it."], "caution": "Some of these results are doubtful; see the notes after them.", "structure": {"cell": {"a": 5.437, "c": 13.454}, "sites": [["Sr", "6c", 0, 0, 0.3755], ["Rh", "9d", 0.5, 0, 0.5], ["Pt", "3a", 0, 0, 0]], "relaxed_in": "r²SCAN", "starting_structure": "a guess, made by putting other elements into another crystal's structure, and relaxing or resizing it with learned potentials"}, "values": {"sites": {"Sr": {"Vzz_1e21_V_per_m2": -0.2, "asymmetry": 0.0, "isotope": "87Sr", "quadrupole_coupling_size_MHz": 1.48, "highest_NQR_line_MHz": 0.247}, "Rh": {"Vzz_1e21_V_per_m2": -3.78, "asymmetry": 0.22}, "Pt": {"Vzz_1e21_V_per_m2": -23.4, "asymmetry": 0.0, "Vzz_axis": "along c"}}}, "ground_state": {"method": "r²SCAN", "program": "dft", "energy_above_hull_meV_per_atom": 0, "magnetic_order": "ferromagnetic", "kind_of_order_is_decided_in_this_method": false}, "notes_on_the_results": {"notes": ["By Löwdin's projections in the DFT code, Pt's d orbitals hold 8.96 electrons, and dxy + dx²−y² − (dxz + dyz)/2 − dz² is +0.20, with z along the axis of Vzz. These counts move charge from anions to cations, so they compare only between sites with like neighbours, and to about 0.03 electron. A positive imbalance makes Vzz more positive, but uneven p orbitals, which aren't counted, often outweigh it.", "The gradient at Pt is what is left of large parts that cancel.", "At Sr and Rh, a coarser mesh of k-points may change the gradient by up to a quarter, or by 0.04 × 10²¹ V/m² where it is small.", "The remaining notes are on the crystal's structure and ground state.", "The magnetic order is undecided, since the lowest states are too close to rank with confidence. DFT often gives a metal weak moments that the real one lacks, so this one's may not be real."]}, "run_times": {"this_property": ["r²SCAN single point with electric field gradients (6 atoms, 15×15×15 k-mesh, spin-polarised): 96 s on 16 vCPUs (Intel Xeon).", "r²SCAN single point with electric field gradients on a coarser k-mesh as a check (6 atoms, 12×12×12 k-mesh, spin-polarised): 84 s on 4 vCPUs (Intel Xeon).", "r²SCAN single point (6 atoms, 1,024 k-points, spin-polarised): 2.0 min on 4 vCPUs (AMD EPYC).", "Together these used 39 vCPU-minutes."]}}